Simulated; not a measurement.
{"formula": "Zn3Cr4(PO4)6", "space_group": "P-1", "property": "band gap and magnetic moments under pressure", "method": {"name": "r²SCAN+U (U = 1 eV on Cr), from cells of slightly less and more volume with the shape and atoms relaxed, at 0 K", "program": "dft", "known_error": "In our tests of r²SCAN on nine mostly stiff crystals without moments, the gap's dE/d ln V was on average 1.0 eV from the measured one and its dE/dP 7 meV per GPa, though a soft crystal's error per GPa can be many times that, and those tests say nothing of a magnet's slopes."}, "notes": ["The remaining notes are on the crystal's structure and ground state.", "In our tests on oxides, the gap in r²SCAN with a U missed measured ones by 0.5 eV on average, and was about as often too wide as too narrow.", "r²SCAN+U can choose the wrong magnetic order, or give one to a crystal that really has none."], "values": {"gap_slope_with_pressure_meV_per_GPa": 23.3, "gap_slope_with_log_volume_eV": -3.32, "least_direct_gap_slope_with_log_volume_eV": -3.31, "log_moment_slope_with_log_volume": 0.09, "hydrostatic_bulk_modulus_GPa": 142}, "structure": {"cell": {"a": 6.293, "b": 7.837, "c": 9.277, "alpha": 105.43, "beta": 108.04, "gamma": 101.44}, "sites": [["Zn", "1a", 0, 0, 0], ["Zn", "2i", 0.2907, 0.8138, 0.2951], ["Cr", "2i", 0.0489, 0.7149, 0.5228], ["Cr", "2i", 0.3819, 0.4582, 0.1089], ["P", "2i", 0.0939, 0.5977, 0.8342], ["P", "2i", 0.2247, 0.1468, 0.7654], ["P", "2i", 0.3942, 0.2347, 0.3679], ["O", "2i", 0.0132, 0.187, 0.6554], ["O", "2i", 0.0718, 0.549, 0.6552], ["O", "2i", 0.1204, 0.5333, 0.1589], ["O", "2i", 0.1177, 0.7952, 0.9165], ["O", "2i", 0.2092, 0.9457, 0.702], ["O", "2i", 0.2234, 0.2003, 0.9393], ["O", "2i", 0.2472, 0.2865, 0.4642], ["O", "2i", 0.2745, 0.0356, 0.2397], ["O", "2i", 0.3151, 0.5445, 0.9194], ["O", "2i", 0.3677, 0.7564, 0.5051], ["O", "2i", 0.4473, 0.368, 0.2826], ["O", "2i", 0.4552, 0.2678, 0.7683]], "relaxed_in": "r²SCAN+U (U = 1 eV on Cr)", "starting_structure": "a calculated one from the Open Quantum Materials Database"}, "ground_state": {"method": "r²SCAN+U", "program": "dft", "energy_above_hull_meV_per_atom": 0, "band_gap_eV": 2.85, "magnetic_order": "antiferromagnetic"}, "notes_on_the_results": {"notes": ["With 2% less and more volume (steps of 0.02 in ln V), and the shape and atoms relaxed, in the same magnetic order, the pressure changes by +2.96 and −2.74 GPa, which is a bulk modulus of 142 GPa. Each 1% of volume changes a by 0.26%, b by 0.30% and c by 0.36%, and the angles too.", "The r²SCAN+U gap changes by +63 meV when squeezed and by −70 meV when stretched, so dE/d ln V is −3.32 eV and dE/dP is 23.3 meV per GPa.", "The gap stays direct, so the least direct gap has nearly the same slope.", "The integral of the spin density's size, which is 0.34 μB per atom, changes by −0.17% when squeezed and by +0.19% when stretched, so d ln m/d ln V is 0.09."]}, "run_times": {"this_property": ["r²SCAN+U relaxation in a fixed cell, 9 runs (74 atoms, 48 k-points, spin-polarised): from 86 s (2 steps) to 3.5 min (5 steps) on 16 vCPUs, summing to 25 min.", "r²SCAN+U single point with band energies, 3 runs (74 atoms, 48 k-points, bands at 40 k-points, spin-polarised): 90 s to 1.7 min each on 16 vCPUs (AMD EPYC), summing to 4.9 min.", "Together these used 8.1 vCPU-hours."]}}